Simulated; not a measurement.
{"formula": "C12H12Cl4N10Zn", "space_group": "P-1", "property": "relaxed structure and formation energy", "method": {"name": "r²SCAN+rVV10", "program": "dft", "known_error": "On molecular and organic crystals with hydrogen in our tests, none with a Hubbard U, it put 14 formation energies 0.1 eV per atom below their measured enthalpies, and made volumes 5% too small, on average. Its competing phases and elements may have used any of our builds. Put on one zero, their energies agreed within 0.13 meV per atom in nine of ten, but about one magnetic run in fifty ended in another state."}, "notes": ["The hull is built from a list of measured and predicted phases of these elements, in the same method. Most of those were relaxed by a learned potential and then loosely by DFT, which in a few left the potential's cell as it was.", "The formation energy leaves out zero-point energy, which matters with so much hydrogen, and in our tests those of compounds rich in N–H bonds lay 0.06 to 0.19 eV per atom below their measured enthalpies.", "The cohesive energy is relative to free atoms, and not to free molecules.", "An organic compound can lie far above the hull and still keep, since its bonds change only over high barriers.", "The groups are judged by their atoms' distances, and leave out bonds to metals.", "A label such as C1 counts that element's sites, in the structure's order.", "The formation energy is relative to hcp Zn, graphite, N₂ molecules, H₂ molecules and Cl₂ molecules.", "Our list of phases has no other structure of this formula, so none was compared.", "In a crystal of molecules, the gap in r²SCAN+rVV10 was typically 35 to 45% narrower than by G₀W₀ in our tests."], "values": {"formation_energy_eV_per_atom": -0.141, "energy_above_hull_meV_per_atom": 266, "cohesive_energy_eV_per_atom": 4.64, "band_gap_eV": 3.14, "gap_is_direct": false, "least_direct_gap_eV": 3.15, "density_g_per_cm3": 1.8, "volume_Å3_per_atom": 11.94, "magnetic_order": "none", "covalent_groups_of_non_metals_per_formula_unit": {"C6H6N5": 2}, "dimensions_of_bonding": 0, "is_polar": false, "nearest_neighbours_Å": {"N–H": 1.03, "C–H": 1.08, "N–N": 1.31, "C–N": 1.33, "H–Cl": 2.06, "Zn–Cl": 2.23}, "neighbours": {"Zn": "4 Cl at 2.23 to 2.31 Å [ZnCl₄ tetrahedron, angles 105 to 117°]", "C1, C3, C4, C8, C11 and C12": "1 H at 1.08 to 1.09 Å and 2 C at 1.38 to 1.39 Å (C–C–C 119 to 121°)", "C2 and C6": "1 H at 1.08 Å, 1 N at 1.33 to 1.34 Å and 1 C at 1.38 Å (N–C–C 120°)", "C5 and C9": "1 N at 1.35 Å and 2 C at 1.38 to 1.45 Å", "C7 and C10": "2 N at 1.33 to 1.35 Å and 1 C at 1.45 Å", "N1 and N2": "1 H at 1.03 Å and 2 C at 1.33 to 1.35 Å (C–N–C 123°)", "N3, N4, N8 and N9": "1 N at 1.31 to 1.32 Å and 1 C at 1.33 to 1.35 Å (N–N–C 101 to 106°)", "N5 and N6": "2 N at 1.31 to 1.32 Å (106° apart)", "N7 and N10": "1 H at 1.04 Å and 2 N at 1.31 to 1.32 Å (N–N–N 115°)", "H1, H2, H3, H5, H7, H8, H10 and H11": "1 C at 1.08 to 1.09 Å", "H4, H9 and H12": "1 N at 1.03 to 1.04 Å, facing 1 Cl at 2.06 to 2.22 Å (N–H···Cl 148 to 166°)", "H6": "1 N at 1.03 Å, facing 1 Cl at 2.25 Å (N–H···Cl 145°)", "Cl1": "2 H at 2.22 and 2.25 Å (bonded to other atoms) and 1 Zn at 2.31 Å", "Cl2": "1 Zn at 2.23 Å", "Cl3 and Cl4": "1 H at 2.06 to 2.08 Å (bonded to another atom) and 1 Zn at 2.27 to 2.28 Å"}, "lowest_mixture_of_other_formulas": [{"formula": "NH4Cl", "space_group": "P-43m", "share_of_atoms": 0.308, "formation_energy_eV_per_atom": -0.706, "structure_is_from": "the Materials Project"}, {"formula": "C", "share_of_atoms": 0.308}, {"formula": "Zn(NH3)2Cl2", "space_group": "Ima2", "share_of_atoms": 0.188, "formation_energy_eV_per_atom": -0.771, "structure_is_by_analogy": true}, {"formula": "N2", "space_group": "P4_2/mnm", "share_of_atoms": 0.171, "formation_energy_eV_per_atom": -0.047, "structure_is_from": "the Materials Project"}, {"formula": "ZnCl2", "space_group": "P4_2/nmc", "share_of_atoms": 0.026, "formation_energy_eV_per_atom": -1.424, "structure_is_from": "the Materials Project"}], "energy_above_that_mixture_meV_per_atom": 266}, "structure": {"cell": {"a": 8.978, "b": 10.585, "c": 11.011, "alpha": 104.32, "beta": 99.85, "gamma": 107.61}, "sites": [["Zn", "2i", 0.2373, 0.2408, 0.2484], ["C", "2i", 0.006, 0.671, 0.3504], ["C", "2i", 0.0182, 0.5486, 0.2808], ["C", "2i", 0.0861, 0.7946, 0.328], ["C", "2i", 0.1739, 0.7937, 0.2354], ["C", "2i", 0.1811, 0.6678, 0.1669], ["C", "2i", 0.1933, 0.082, 0.8526], ["C", "2i", 0.2643, 0.6498, 0.066], ["C", "2i", 0.2551, 0.2049, 0.8254], ["C", "2i", 0.295, 0.9642, 0.6945], ["C", "2i", 0.3018, 0.8293, 0.6323], ["C", "2i", 0.3368, 0.2056, 0.7289], ["C", "2i", 0.3574, 0.0845, 0.6626], ["N", "2i", 0.1043, 0.5507, 0.1929], ["N", "2i", 0.2158, 0.9677, 0.7882], ["N", "2i", 0.221, 0.7132, 0.6584], ["N", "2i", 0.2515, 0.5226, 0.9913], ["N", "2i", 0.2528, 0.6111, 0.5872], ["N", "2i", 0.3401, 0.5457, 0.9108], ["N", "2i", 0.3501, 0.6677, 0.5225], ["N", "2i", 0.3593, 0.7532, 0.0344], ["N", "2i", 0.3842, 0.8028, 0.5456], ["N", "2i", 0.4019, 0.6829, 0.939], ["H", "2i", 0.0384, 0.5528, 0.7089], ["H", "2i", 0.065, 0.3307, 0.5794], ["H", "2i", 0.0797, 0.8929, 0.3817], ["H", "2i", 0.111, 0.4569, 0.1437], ["H", "2i", 0.1254, 0.0708, 0.9239], ["H", "2i", 0.1633, 0.8774, 0.8089], ["H", "2i", 0.2347, 0.8881, 0.2145], ["H", "2i", 0.2376, 0.2972, 0.8789], ["H", "2i", 0.3906, 0.6065, 0.4564], ["H", "2i", 0.3836, 0.3009, 0.7049], ["H", "2i", 0.4186, 0.0823, 0.5859], ["H", "2i", 0.4795, 0.7344, 0.8922], ["Cl", "2i", 0.018, 0.2258, 0.094], ["Cl", "2i", 0.1587, 0.172, 0.4104], ["Cl", "2i", 0.3613, 0.1039, 0.1492], ["Cl", "2i", 0.4137, 0.4645, 0.3022]], "relaxed_in": "r²SCAN+rVV10", "before_relaxation": {"source": "a measured one from the Crystallography Open Database", "space_group": "P-1", "cell": {"a": 9.196, "b": 10.491, "c": 11.186, "alpha": 102.41, "beta": 98.19, "gamma": 105.7}, "sites": [["Zn", "2i", 0.236, 0.2404, 0.2489], ["C", "2i", 0.0094, 0.6754, 0.3457], ["C", "2i", 0.0177, 0.554, 0.2769], ["C", "2i", 0.0899, 0.7954, 0.3217], ["C", "2i", 0.1745, 0.7924, 0.2288], ["C", "2i", 0.1793, 0.6677, 0.1613], ["C", "2i", 0.2001, 0.0793, 0.8505], ["C", "2i", 0.2615, 0.6477, 0.0608], ["C", "2i", 0.2647, 0.2001, 0.8229], ["C", "2i", 0.2953, 0.9582, 0.6922], ["C", "2i", 0.2993, 0.8226, 0.6308], ["C", "2i", 0.3432, 0.1988, 0.7283], ["C", "2i", 0.3605, 0.0782, 0.6621], ["N", "2i", 0.1003, 0.5536, 0.1885], ["N", "2i", 0.2171, 0.964, 0.7852], ["N", "2i", 0.2232, 0.7092, 0.6608], ["N", "2i", 0.2451, 0.5236, 0.9877], ["N", "2i", 0.2511, 0.6056, 0.5887], ["N", "2i", 0.3362, 0.5445, 0.9081], ["N", "2i", 0.3421, 0.6613, 0.5214], ["N", "2i", 0.3588, 0.7481, 0.0316], ["N", "2i", 0.3761, 0.7956, 0.542], ["N", "2i", 0.4018, 0.6785, 0.9378], ["H", "2i", 0.0345, 0.5283, 0.7081], ["H", "2i", 0.049, 0.3229, 0.5929], ["H", "2i", 0.0873, 0.8792, 0.3684], ["H", "2i", 0.1, 0.48, 0.145], ["H", "2i", 0.145, 0.0776, 0.914], ["H", "2i", 0.174, 0.893, 0.8], ["H", "2i", 0.2275, 0.8735, 0.2122], ["H", "2i", 0.2552, 0.2819, 0.868], ["H", "2i", 0.373, 0.614, 0.468], ["H", "2i", 0.3859, 0.2803, 0.7079], ["H", "2i", 0.4153, 0.0784, 0.5984], ["H", "2i", 0.469, 0.725, 0.897], ["Cl", "2i", 0.0265, 0.2304, 0.1], ["Cl", "2i", 0.149, 0.17, 0.4073], ["Cl", "2i", 0.3659, 0.1078, 0.1534], ["Cl", "2i", 0.3996, 0.4604, 0.298]]}}, "measured": ["Measured at an unlisted temperature: a = 9.196 Å, b = 10.491 Å, c = 11.186 Å, α = 102.41°, β = 98.19° and γ = 105.70° (Paciorek et al., Acta Crystallographica C, 2013; COD 2018993). The relaxed volume is 6.0% smaller. In the measured cell, the relaxed fractional coordinates put every atom but H within 0.13 Å of its measured place, and every H within 0.29 Å. A measured place of H is often rough, above all where it was found with X-rays, which hardly see H and put it too near the atom that it is bonded to."], "notes_on_the_results": {"notes": ["DFT reaches this structure both by itself and after a learned potential has taken the relaxation's first steps. No distortion of lower symmetry was looked for, except any that an order of spins or orbitals brings, so the crystal may be unstable against one.", "Its volume ends 6% smaller than in the measured structure from which it began. The calculation leaves out thermal and zero-point expansion.", "The strongest bonds, judged by their lengths, form separate C₆H₆N₅ and ZnCl₄ groups, and the shortest contact between those is H–Cl at 2.06 Å. Between atoms other than H it is N–Cl at 3.07 Å.", "No moments survive from a start with parallel spins.", "The band gap is indirect, from a point near k = (0.22, −0.64, 0.25) to the zone-boundary point k = (0, 0, 0.5). The least direct gap lies at a point near k = (0.11, 0.31, −0.58). Here k is in the reciprocal axes of the conventional cell."]}, "run_times": {"relaxation_and_ground_state": ["The learned potential PET-MAD, first guess at the structure, which DFT may not use (78 atoms): 57 s on 4 vCPUs (AMD EPYC).", "r²SCAN+rVV10 single point, 2 runs (78 atoms, 12 k-points, spin-polarised): 25 to 58 s each on 16 vCPUs (Intel Xeon).", "r²SCAN+rVV10 relaxation, 5 runs (78 atoms): from 23 s (12 k-points, 2 steps) to 78 s (12 k-points, 13 steps) on 16 vCPUs (Intel Xeon), summing to 4.3 min.", "r²SCAN+rVV10 single point with band energies, 2 runs (78 atoms, 12 k-points): 17 s (bands at 38 k-points) and 22 s (bands at 68 k-points) on 16 vCPUs (AMD EPYC).", "Together these used 1.8 vCPU-hours."]}}